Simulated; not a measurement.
{"material": "A free film of polar orthorhombic (Pca2₁) HfO2 with (111) faces, 2 layers of cations thick, at its crystal's own lattice, bare", "series": ["A free film of polar orthorhombic (Pca2₁) HfO2 with (111) faces, at its crystal's own lattice, bare. What changes is the thickness.", "A free film of HfO2 with faces that come from the fluorite cube's {111}, 2 layers of cations thick, at its crystal's own lattice, bare. What changes is the phase and its face.", "A free film of a compound in the phase polar orthorhombic (Pca2₁) with (111) faces, 2 layers of cations thick, at its crystal's own lattice, bare. What changes is the compound.", "A free film of polar orthorhombic (Pca2₁) HfO2 with (111) faces, 2 layers of cations thick, bare. What changes is the strain.", "A free film of polar orthorhombic (Pca2₁) HfO2 with (111) faces, 2 layers of cations thick, at its crystal's own lattice. What changes is what cancels the polarisation's bound charge.", "A free film of polar orthorhombic (Pca2₁) HfO2 with (111) faces, 2 layers of cations thick, at its crystal's own lattice, with both faces ended alike. What changes is the ending."], "method": "Plane-wave PAW DFT in VASP 6.6.1, with static nuclei and a 600 eV cutoff, on a neutral periodic film of Hf8O16 with 14 Å of vacuum and a dipole correction. It was cut from the crystal's r²SCAN+rVV10 structure (indexed on a cell of 5.225, 5.015 and 5.038 Å at 90.0°, 90.0° and 90.0°), with a face of 7.108 × 7.242 Å at 60.8°. Energies are on a 1×2 k-mesh that is shifted off Γ. Levels are on a 2×2 one with Γ, which can miss a band's edge, and so are HSE06's energies, as differences from r²SCAN+rVV10's. One-shot HSE06 is HSE06's energy and levels on r²SCAN+rVV10's orbitals, without self-consistency. There is no vibrational energy, substrate or electrode. The learned potential PET-MAD, with an electrostatic term of ours, relaxed 524 arrangements of a face on 1 cut between the layers of cations, with the inside held, and then 18 whole films. It also relaxed 2 starts made from the forms that like films take at another thickness or strain, in a smaller cell or in a like compound. With steps from PET-MAD, r²SCAN+rVV10 relaxed 1 structure. No larger cell was searched, and no other phase unless this film or a like one fell into it. Every atom was free, with no symmetry. The other functionals' values are single points on that structure and on its crystal's. By our own marks, a film keeps its phase if at most a twentieth of its middle layers' bonds break, as few are new, and as vectors they lie within 0.35 Å of the crystal's on average. A bond that moves by over 1.2 Å counts as broken.", "known_errors": ["r²SCAN+rVV10's bare surface energies, as means over Wulff shapes, against 17 measured on oxides, nearly all by calorimetry on powders: 28% off on average (our mark is 25%), and 7 are too large in size; the changes between them are 79% off (mark 50%), and 37 of 49 go the right way. This missed our marks. The measurements disagree too: monoclinic ZrO2 has 3.45 J/m² by its heat of solution (Radha et al., 2009), and 1.93 by that of adsorbing water (Drazin and Castro, 2015).", "r²SCAN+rVV10's shifts of the outer atoms, against 18 from diffraction on TiO2, Al2O3, MgO and ZnO: 64% off on average (our mark is 40%), and 12 are too large in size; 16 of 18 have the right sign. This missed our marks.", "The crystals' ionisation energies in HSE06, one-shot or self-consistent, against 9 from photoemission on oxides and GaN: 7% off on average (our mark is 10%), and 3 are too large in size; the changes between them are 71% off (mark 50%), and 24 of 27 go the right way. This missed our marks.", "A search with twice the effort, from another seed, found a lower form, by over 0.02 J/m², in 0 of 40 bare films that keep their phase. The largest gain was 0.00 J/m², or 0% of their mean surface energy.", "The records give the forms so found, but a film with no such start may have missed as much.", "In PBEsol, Quantum ESPRESSO's energies for each area differ from VASP's by 1.1% on average, in 82 of our bare films.", "On average over the 348 of our bare HfO2 films that had both, one-shot HSE06 differs from self-consistent HSE06 by 0.3% in the energy for each area, +0.05 eV (+0.6%) in the ionisation energy and +0.13 eV (+2.5%) in the gap.", "Another code, our DFT code, with its own PAW files, puts the polar, antipolar and tetragonal crystals' r²SCAN+rVV10 energies over the monoclinic's within 2.1 meV per cation of VASP's, and within 3.5%."], "doubts": ["Some of these results are doubtful; see the notes after them."], "thickness_at_the_crystal's_density_nm": 0.59, "r²SCAN+rVV10_phase": "Of the 31 bonds that its middle has as cut, it has broken 0, and it has made 0 new. As vectors they lie 0.21 Å from the crystal's. The coordination there is 5.7. So it keeps its phase.", "energies": {"about": "The film's energy over that of its crystal, for the area of its two faces, so it's their mean.", "excess_energy_J_per_m2": {"r²SCAN+rVV10": 1.603, "r²SCAN": 1.363, "PBEsol": 1.284, "LDA": 1.526, "one-shot HSE06": 1.229, "HSE06": 1.225, "spread_as_percent_of_the_main_value": 24}, "the_compound's_usual_phase": "monoclinic (P2₁/c)", "the_film's_energy_over_that_phase's_crystal_meV_per_cation": {"r²SCAN+rVV10": 1168.6, "r²SCAN": 1016.8, "PBEsol": 959.7, "LDA": 1117.8, "one-shot HSE06": 933.4, "HSE06": 930.8}, "its_own_crystal's_part_of_that_meV_per_cation": {"r²SCAN+rVV10": 44.8, "r²SCAN": 61.7, "PBEsol": 60.0, "LDA": 48.6, "one-shot HSE06": 71.9, "HSE06": 72.4}}, "r²SCAN+rVV10_stress": {"about": "The film's stress beyond its crystal's, as the mean of its two faces. It's positive where a face would shrink, and x is along the cell's first axis.", "excess_stress_N_per_m": {"xx": 3.85, "yy": 3.67, "xy": 0.04}}, "r²SCAN+rVV10_polarisation": {"the_crystal's_bound_charge_by_formal_charges": "0.91 e on each face of the cell (33 μC/cm²), positive on the bottom", "cations'_mean_shift_against_the_anions_along_x_y_and_the_normal_A": {"in_the_crystal": [0.204, -0.114, -0.168], "in_the_film's_middle": [0.188, -0.09, -0.026]}, "about_that_shift": "The film's is only rough, and can be about 0.1 Å off. It's taken from the anions that are bonded to its middle cations, so it weighs them unevenly and takes in the next layers too."}, "levels_eV": {"the_top's_vacuum_over_the_bottom's": {"r²SCAN+rVV10": 0.82, "r²SCAN": 0.83, "PBEsol": 0.76, "LDA": 0.76, "HSE06": 0.88}, "about_the_edges": "Against the vacuum beside each face. The film's own edges are its last filled and first empty levels, wherever in the film they lie. The crystal's edges are those of the bulk, placed by the mean potential at the middle layers' cations, so they leave out surface states and confinement.", "the_film's_own_edges": {"r²SCAN+rVV10": {"top": {"ionisation_energy": 7.28, "electron_affinity": 2.99}, "bottom": {"ionisation_energy": 6.46, "electron_affinity": 2.16}, "gap": 4.3}, "one-shot HSE06": {"top": {"ionisation_energy": 8.02, "electron_affinity": 2.58}, "bottom": {"ionisation_energy": 7.2, "electron_affinity": 1.75}, "gap": 5.45}, "HSE06": {"top": {"ionisation_energy": 7.99, "electron_affinity": 2.72}, "bottom": {"ionisation_energy": 7.11, "electron_affinity": 1.84}, "gap": 5.27}}, "the_crystal's_edges": {"r²SCAN+rVV10": {"top": {"ionisation_energy": 7.74, "electron_affinity": 2.76}, "bottom": {"ionisation_energy": 6.92, "electron_affinity": 1.94}, "gap": 4.98}, "one-shot HSE06": {"top": {"ionisation_energy": 8.49, "electron_affinity": 2.26}, "bottom": {"ionisation_energy": 7.67, "electron_affinity": 1.44}, "gap": 6.23}, "HSE06": {"top": {"ionisation_energy": 8.49, "electron_affinity": 2.35}, "bottom": {"ionisation_energy": 7.61, "electron_affinity": 1.47}, "gap": 6.14}}}, "r²SCAN+rVV10_structure": {"about": "Coordinations are Hoppe's effective ones, with their weighted bond lengths. An anion's charge is Bader's, with its hydrogens'. A face's anions are those down to 1.2 Å under its outer layer of cations.", "space_group_within_0.05_A": "P1", "its_cut_leaves_two_like_faces": false, "the_crystal": {"coordination": 6.8, "bond_A": 2.131, "bader_charge_e": 2.67, "anions": ["4 O on 3 cations at 2.10 Å, -1.32 e", "4 O on 4 cations at 2.17 Å, -1.34 e"]}, "layers_of_cations_from_the_top": {"coordination": [5.7, 5.6], "bond_A": [2.103, 2.107], "bader_charge_e": [2.64, 2.64]}, "spacings_between_them_A": [2.925], "their_changes_from_the_crystal's_percent": [-0.5], "each_face's_anions_and_any_foreign_ones_inside": {"top": ["2 O on 2 cations at 1.98 Å, -1.25 e", "4 O on 3 cations at 2.13 Å, -1.33 e", "2 O on 4 cations at 2.18 Å, -1.31 e"], "bottom": ["1 O on 2 cations at 2.01 Å, -1.28 e", "5 O on 3 cations at 2.15 Å, -1.33 e", "2 O on 4 cations at 2.18 Å, -1.34 e"]}, "cell_A": [[7.108, 0.0, 0.0], [3.538, 6.319, 0.0], [0.0, 0.0, 19.0]], "fractional_positions": {"O": "0.2380 0.3212 0.6323; 0.7247 0.0078 0.6218; 0.2955 0.9080 0.6108; 0.7736 0.3852 0.6076; 0.1220 0.6991 0.5756; 0.6544 0.7311 0.5410; 0.1003 0.2231 0.5206; 0.4991 0.3173 0.5201; 0.9027 0.0106 0.4816; 0.3886 0.6877 0.4634; 0.9789 0.5772 0.4611; 0.4491 0.0445 0.4542; 0.7711 0.4012 0.4016; 0.3041 0.3984 0.3786; 0.7762 0.8984 0.3737; 0.1492 0.9948 0.3677", "Hf": "0.9646 0.0419 0.5831; 0.4477 0.0800 0.5755; 0.9829 0.5039 0.5739; 0.4526 0.5981 0.5683; 0.6581 0.7251 0.4332; 0.6123 0.2176 0.4222; 0.1283 0.2516 0.4162; 0.0990 0.7741 0.4135"}}, "notes_on_the_results": {"doubts": ["By formal charges, the crystal's polarisation and any moved ions leave over 11 μC/cm² on each face. So its energy and stress include those of the field and the changed polarisation throughout it, and aren't its faces' own.", "Its polar shift is only rough, and can be off by up to 40% of the crystal's. It's taken from its middle cations' bonded anions alone, as the film is too thin or too rearranged for their whole cages."]}, "run_times": ["a crystal's r²SCAN+rVV10 relaxation in VASP, with steps from PET-MAD, 6 runs (12 atoms): 264 to 519 s each on 8 vCPUs (AMD EPYC).", "a search of the faces with the learned potential PET-MAD, 2 runs (24 atoms): 103 to 222 s each on 16 vCPUs (Intel Xeon).", "a film's r²SCAN+rVV10 relaxation in VASP, with steps from PET-MAD (24 atoms): 348 s on 8 vCPUs (Intel Xeon).", "relaxations with the learned potential PET-MAD (24 atoms): 26 s on 8 vCPUs (Intel Xeon).", "a film's single points in VASP, in r²SCAN+rVV10, r²SCAN, PBEsol and the LDA, with Bader's charges by critic2 (24 atoms): 593 s on 8 vCPUs (AMD EPYC).", "a film's one-shot HSE06 single point in VASP, after one in r²SCAN+rVV10 (24 atoms): 228 s on 16 vCPUs (AMD EPYC).", "a film's HSE06 single point in VASP, after one in r²SCAN+rVV10 (24 atoms): 1,163 s on 16 vCPUs (AMD EPYC).", "a crystal's single points in VASP, in r²SCAN+rVV10, r²SCAN, PBEsol and the LDA, with Bader's charges by critic2, 2 runs (12 atoms): 207 to 257 s each on 8 vCPUs (AMD EPYC).", "a crystal's one-shot HSE06 single point in VASP, after one in r²SCAN+rVV10, 3 runs (12 atoms): 124 to 188 s each on 8 vCPUs (AMD EPYC).", "a crystal's HSE06 single point in VASP, after one in r²SCAN+rVV10, 3 runs (12 atoms): 583 to 1,121 s each on 32 vCPUs (AMD EPYC).", "a crystal's r²SCAN+rVV10 relaxation in VASP, with steps from PET-MAD, 3 runs (12 to 24 atoms): 415 to 482 s each on 16 vCPUs (AMD EPYC).", "a crystal's single points in VASP, in r²SCAN+rVV10, r²SCAN, PBEsol and the LDA, with Bader's charges by critic2 (12 atoms): 176 s on 16 vCPUs (AMD EPYC)."]}